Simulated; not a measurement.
{"material": "Hf₂Au on InP(001)", "family": "metallic compounds on III–V and II–VI semiconductors", "design": {"semiconductor": "InP", "face": "(001)", "contact": "Hf2Au"}, "name": "Hf₂Au on InP(001)", "semiconductor": "InP", "semiconductor_face": "(001)", "contact": "Hf2Au", "contact_structure": "relaxed from COD 1510176", "contact_space_group": "I4/mmm", "spin": "none, so any magnetic order is left out", "terminating_element": null, "segregated_element": null, "method": "Periodic cells of alternating semiconductor and contact, each with two interfaces and its own orientation of the contact, which takes the strain. The learned potential PET-MAD chose each cell's endings and arrangement. Our DFT code then relaxed all but the semiconductor's middle in r²SCAN (PAW, 480 eV). A barrier joins r²SCAN's Fermi level to the bulk's HSE06 band edges through the electrostatic potential in that middle, with spin–orbit coupling in the valence edge. It and the interface energy are means of the cell's two interfaces. The interface energy is against the bulk semiconductor and the strained contact, whose strain energy is the learned potential's, at the chemical potentials given, which are in the middle of any range that is left free, and against the pure element for any added atoms. That with no reservoir has each cell at the potentials that favour it least, of those that the two crystals allow. A relaxation has settled once its forces are under 0.12 eV/Å and the next step promises under 0.03 eV, or once they are under 0.35 eV/Å and two steps have gained under 0.03 eV.", "check_against_measurements": {"summary": "This method failed its comparison with measurements on such contacts. Against 47 published barriers of cleanly laid contacts on III–V crystals, nearly all pure metals and two on an antimony-covered face, it was 0.30 eV off (root mean square), and 0.19 eV too low on average. The difference between two contacts on one crystal was 0.22 eV off, which is worse than the 0.17 eV of predicting none, though the difference between two semiconductors under one metal did beat that. These compounds, the ordered alloys and interface energies are unchecked. So these values are this method's, and aren't known to be a real contact's.", "properties": {}}, "notes": ["every interface is clean and at 0 K; the search lets the outer 3 to 4 Å of each crystal mix, which for a reactive metal can take up most or all of the contact, as that may be only 11 Å thick", "the search is short and can miss the lowest arrangement, and the barriers have no image lowering or band bending", "the k-mesh is shifted to leave out the zone's centre, so states at a band's very edge aren't sampled; a negative barrier means that the Fermi level lies in the band, and its size is rough", "VASP supplied the band edges' small steps from the k-mesh to the true extrema, and the spin–orbit shift"], "caution": "Some of these results are doubtful; see the notes after them.", "electron_barrier_eV": 0.3, "hole_barrier_eV": 1.04, "hse06_band_gap_eV": 1.34, "interface_energy_J_per_m2": -0.31, "interface_energy_with_no_reservoir_J_per_m2": 0.41, "values_are": "means over the cells", "cells_without_a_result": 0, "barrier_standard_error_eV": 0.1, "barrier_standard_error_is": "from the 0.14 eV by which such a contact's cells usually scatter", "chemical_potentials_against_the_elements_eV": {"In": -0.38, "P": -0.38, "Hf": -0.35, "Au": -0.69}, "cells": [{"contact_face": "(001)", "contact_strains_percent": [2.2, 2.2], "area_angstrom2": 87.1, "formula": "Au16Hf48In40P48", "electron_barrier_eV": 0.25, "hole_barrier_eV": 1.09, "interface_energy_J_per_m2": -0.41, "rough_electron_barriers_at_the_semiconductors_upper_and_lower_faces_from_the_field_in_its_middle_eV": [0.38, 0.12], "k_mesh": [4, 4, 1], "largest_force_eV_per_angstrom": 0.257, "relaxation_settled": true, "thickest_mixed_layer_angstrom": 0.0, "contact_atoms": 64, "contact_atoms_over_3.6_angstrom_from_the_semiconductors": 35, "structure_from_the_learned_potential": {"lattice_angstrom": [[4.174, 8.349, 0.0], [-8.349, 4.174, 0.0], [-1.673, -2.224, 39.934]], "species": ["Hf", "Hf", "Hf", "Hf", "Hf", "Hf", "Hf", "Hf", "Hf", "Hf", "Hf", "Hf", "Hf", "Hf", "Hf", "Hf", "P", "P", "P", "P", "P", "P", "P", "In", "In", "In", "In", "In", "P", "P", "P", "P", "P", "In", "In", "In", "In", "In", "P", "P", "P", "P", "P", "In", "In", "In", "In", "In", "P", "P", "P", "P", "P", "In", "In", "In", "In", "In", "P", "P", "P", "P", "P", "In", "In", "In", "In", "In", "P", "P", "P", "P", "P", "In", "In", "In", "In", "In", "P", "P", "P", "P", "P", "In", "In", "In", "In", "In", "P", "P", "P", "P", "P", "In", "In", "In", "In", "In", "P", "P", "P", "P", "P", "P", "Hf", "Hf", "Hf", "Hf", "Hf", "Hf", "Hf", "Hf", "Hf", "Hf", "Hf", "Hf", "Hf", "Hf", "Hf", "Hf", "Au", "Au", "Au", "Au", "Au", "Au", "Au", "Au", "Hf", "Hf", "Hf", "Hf", "Hf", "Hf", "Hf", "Hf", "Hf", "Hf", "Hf", "Hf", "Hf", "Hf", "Hf", "Hf", "Au", "Au", "Au", "Au", "Au", "Au", "Au", "Au"], "cartesian_positions_angstrom": [[-2.904, 2.02, -15.457], [0.233, 3.059, -15.34], [2.375, 7.055, -15.311], [-3.874, 5.024, -15.288], [-1.877, 9.309, -15.312], [-0.81, 6.04, -15.265], [-7.002, 3.932, -15.292], [-4.944, 8.267, -15.283], [0.266, 8.255, -13.523], [-0.828, 0.92, -13.504], [-1.854, 3.943, -13.287], [-5.999, 6.107, -13.427], [-4.879, 2.955, -13.27], [1.294, 5.053, -13.27], [-2.858, 7.162, -13.356], [-3.916, 10.289, -13.109], [-7.049, 4.079, -12.537], [-0.762, 6.137, -12.431], [2.268, 7.269, -12.457], [-4.963, 8.138, -12.403], [-3.93, 5.097, -12.318], [-1.725, 9.218, -12.353], [0.249, 2.916, -12.343], [-2.37, 2.047, -10.743], [-6.172, 6.255, -10.409], [-2.311, 6.209, -10.272], [-2.711, 10.405, -10.117], [2.77, 6.286, -10.077], [-2.094, 4.041, -8.967], [2.116, 8.488, -8.935], [-6.232, 4.191, -8.862], [-6.253, 8.321, -8.859], [-2.103, 8.287, -8.797], [0.05, 8.339, -7.412], [-4.136, 4.128, -7.4], [-4.192, 8.302, -7.298], [0.006, 0.092, -7.374], [-0.031, 4.194, -7.431], [-4.171, 2.06, -5.918], [-4.171, 6.2, -5.896], [-4.181, 10.468, -5.935], [0.002, 2.144, -5.901], [0.003, 6.259, -5.933], [2.087, 6.262, -4.428], [-2.087, 2.087, -4.428], [-2.087, 6.262, -4.428], [-2.087, 10.436, -4.428], [-6.262, 6.262, -4.428], [2.087, 8.349, -2.952], [-2.087, 4.174, -2.952], [-2.087, 8.349, -2.952], [-6.262, 4.174, -2.952], [2.087, 4.174, -2.952], [-4.174, 8.349, -1.476], [0.0, 0.0, -1.476], [0.0, 4.174, -1.476], [0.0, 8.349, -1.476], [-4.174, 4.174, -1.476], [-4.174, 10.436, 0.0], [0.0, 2.087, 0.0], [0.0, 6.262, 0.0], [-4.174, 2.087, 0.0], [-4.174, 6.262, 0.0], [-2.087, 6.262, 1.476], [-2.087, 10.436, 1.476], [-6.262, 6.262, 1.476], [2.087, 6.262, 1.476], [-2.087, 2.087, 1.476], [-2.087, 8.349, 2.952], [-6.262, 4.174, 2.952], [2.087, 4.174, 2.952], [2.087, 8.349, 2.952], [-2.087, 4.174, 2.952], [0.0, 4.174, 4.428], [0.0, 8.349, 4.428], [-4.174, 4.174, 4.428], [-4.174, 8.349, 4.428], [0.0, 0.0, 4.428], [-0.071, 6.264, 5.9], [-4.127, 2.083, 5.901], [-4.172, 6.259, 5.913], [-4.168, 10.441, 5.926], [0.018, 2.082, 5.912], [-6.25, 6.199, 7.392], [2.02, 6.283, 7.32], [-2.047, 2.121, 7.403], [-2.129, 6.26, 7.444], [-2.03, 10.391, 7.362], [2.043, 4.165, 8.765], [2.019, 8.373, 8.865], [-6.147, 4.115, 8.9], [-2.032, 8.338, 8.938], [-2.171, 4.18, 8.95], [-4.187, 11.869, 10.046], [-4.226, 8.968, 10.12], [-0.012, 4.478, 10.31], [0.025, 8.903, 10.5], [-4.179, 3.865, 10.597], [-5.579, 7.984, 12.37], [1.614, 7.153, 12.401], [-0.475, 2.821, 12.484], [-7.594, 4.037, 12.492], [-1.504, 6.046, 12.518], [-2.402, 9.115, 12.593], [-4.555, 10.22, 13.072], [0.632, 4.964, 13.222], [-5.468, 2.915, 13.31], [-1.481, 0.807, 13.498], [-3.549, 7.008, 13.512], [-2.594, 3.92, 13.381], [-6.604, 6.024, 13.536], [-0.373, 8.127, 13.555], [1.748, 6.977, 15.334], [-7.676, 3.852, 15.328], [-5.623, 8.213, 15.32], [-0.423, 2.96, 15.33], [-2.524, 9.255, 15.341], [-1.426, 5.923, 15.373], [-3.538, 1.912, 15.47], [-4.558, 4.903, 15.489], [-1.392, 0.792, 17.024], [-4.548, 10.16, 17.332], [-5.644, 2.826, 17.366], [-0.419, 8.077, 16.985], [0.669, 4.927, 17.307], [-6.702, 6.081, 17.005], [-3.525, 7.14, 17.02], [-2.415, 3.897, 17.372], [-7.713, 3.985, 18.969], [-2.452, 9.07, 19.054], [-3.5, 1.765, 19.032], [1.674, 7.102, 18.958], [-5.588, 8.039, 19.042], [-4.58, 5.025, 18.962], [-1.436, 6.074, 18.974], [-0.351, 2.818, 19.052], [-1.416, 0.73, 21.026], [-4.582, 10.232, 20.919], [-5.62, 2.918, 20.916], [-0.359, 8.042, 21.037], [0.646, 5.009, 20.943], [-6.636, 5.958, 21.037], [-3.491, 7.001, 21.028], [-2.476, 3.962, 20.904], [-3.52, 1.919, 22.648], [1.766, 6.959, 22.974], [-7.657, 3.873, 22.973], [-2.508, 9.204, 22.644], [-1.443, 5.895, 22.97], [-0.42, 2.912, 22.679], [-5.605, 8.13, 22.666], [-4.534, 4.904, 22.875]]}, "structure_relaxed_in_r2scan": {"lattice_angstrom": [[4.174, 8.349, 0.0], [-8.349, 4.174, 0.0], [-1.601, -2.265, 40.013]], "species": ["Hf", "Hf", "Hf", "Hf", "Hf", "Hf", "Hf", "Hf", "Hf", "Hf", "Hf", "Hf", "Hf", "Hf", "Hf", "Hf", "P", "P", "P", "P", "P", "P", "P", "In", "In", "In", "In", "In", "P", "P", "P", "P", "P", "In", "In", "In", "In", "In", "P", "P", "P", "P", "P", "In", "In", "In", "In", "In", "P", "P", "P", "P", "P", "In", "In", "In", "In", "In", "P", "P", "P", "P", "P", "In", "In", "In", "In", "In", "P", "P", "P", "P", "P", "In", "In", "In", "In", "In", "P", "P", "P", "P", "P", "In", "In", "In", "In", "In", "P", "P", "P", "P", "P", "In", "In", "In", "In", "In", "P", "P", "P", "P", "P", "P", "Hf", "Hf", "Hf", "Hf", "Hf", "Hf", "Hf", "Hf", "Hf", "Hf", "Hf", "Hf", "Hf", "Hf", "Hf", "Hf", "Au", "Au", "Au", "Au", "Au", "Au", "Au", "Au", "Hf", "Hf", "Hf", "Hf", "Hf", "Hf", "Hf", "Hf", "Hf", "Hf", "Hf", "Hf", "Hf", "Hf", "Hf", "Hf", "Au", "Au", "Au", "Au", "Au", "Au", "Au", "Au"], "cartesian_positions_angstrom": [[-2.926, 2.037, -15.497], [0.206, 3.075, -15.368], [2.333, 7.108, -15.33], [-3.878, 5.088, -15.331], [-1.897, 9.299, -15.307], [-0.845, 6.096, -15.288], [-7.043, 3.972, -15.335], [-4.951, 8.275, -15.307], [0.26, 8.297, -13.456], [-0.851, 0.952, -13.5], [-1.887, 3.966, -13.262], [-6.018, 6.134, -13.481], [-4.897, 3.008, -13.311], [1.266, 5.07, -13.28], [-2.889, 7.184, -13.313], [-3.94, 10.305, -13.147], [-7.074, 4.111, -12.562], [-0.776, 6.167, -12.402], [2.265, 7.286, -12.443], [-5.002, 8.145, -12.355], [-3.97, 5.118, -12.188], [-1.739, 9.274, -12.339], [0.216, 2.927, -12.232], [-2.318, 2.041, -10.703], [-6.283, 6.312, -10.398], [-2.259, 6.154, -10.255], [-2.71, 10.394, -10.138], [2.804, 6.31, -10.092], [-2.083, 4.016, -8.932], [2.11, 8.477, -8.908], [-6.234, 4.2, -8.899], [-6.25, 8.361, -8.85], [-2.114, 8.262, -8.81], [0.036, 8.326, -7.412], [-4.15, 4.132, -7.408], [-4.189, 8.296, -7.307], [0.016, 0.085, -7.388], [-0.016, 4.186, -7.41], [-4.179, 2.06, -5.918], [-4.176, 6.198, -5.887], [-4.175, 10.465, -5.93], [0.006, 2.13, -5.89], [0.003, 6.258, -5.916], [2.087, 6.262, -4.428], [-2.087, 2.087, -4.428], [-2.087, 6.262, -4.428], [-2.087, 10.436, -4.428], [-6.262, 6.262, -4.428], [2.087, 8.349, -2.952], [-2.087, 4.174, -2.952], [-2.087, 8.349, -2.952], [-6.262, 4.174, -2.952], [2.087, 4.174, -2.952], [-4.174, 8.349, -1.476], [0.0, 0.0, -1.476], [0.0, 4.174, -1.476], [0.0, 8.349, -1.476], [-4.174, 4.174, -1.476], [-4.174, 10.436, 0.0], [0.0, 2.087, 0.0], [0.0, 6.262, 0.0], [-4.174, 2.087, 0.0], [-4.174, 6.262, 0.0], [-2.087, 6.262, 1.476], [-2.087, 10.436, 1.476], [-6.262, 6.262, 1.476], [2.087, 6.262, 1.476], [-2.087, 2.087, 1.476], [-2.087, 8.349, 2.952], [-6.262, 4.174, 2.952], [2.087, 4.174, 2.952], [2.087, 8.349, 2.952], [-2.087, 4.174, 2.952], [0.0, 4.174, 4.428], [0.0, 8.349, 4.428], [-4.174, 4.174, 4.428], [-4.174, 8.349, 4.428], [0.0, 0.0, 4.428], [-0.1, 6.268, 5.886], [-4.166, 2.084, 5.89], [-4.225, 6.273, 5.913], [-4.212, 10.441, 5.929], [-0.02, 2.089, 5.897], [-6.312, 6.238, 7.407], [1.97, 6.324, 7.345], [-2.082, 2.098, 7.392], [-2.163, 6.305, 7.422], [-2.069, 10.414, 7.37], [1.936, 4.213, 8.807], [1.985, 8.394, 8.901], [-6.222, 4.152, 8.877], [-2.071, 8.36, 8.937], [-2.292, 4.196, 8.872], [-4.224, 11.854, 10.079], [-4.267, 8.97, 10.108], [-0.194, 4.33, 10.24], [-0.022, 9.058, 10.508], [-4.255, 3.811, 10.566], [-5.52, 7.955, 12.31], [1.66, 7.126, 12.359], [-0.389, 2.795, 12.362], [-7.498, 3.984, 12.469], [-1.401, 5.968, 12.354], [-2.306, 9.09, 12.554], [-4.49, 10.188, 13.036], [0.708, 4.933, 13.286], [-5.375, 2.873, 13.314], [-1.422, 0.781, 13.416], [-3.458, 6.956, 13.389], [-2.526, 3.856, 13.341], [-6.522, 5.989, 13.46], [-0.298, 8.08, 13.563], [1.847, 6.969, 15.321], [-7.618, 3.842, 15.296], [-5.507, 8.139, 15.299], [-0.344, 2.896, 15.328], [-2.457, 9.182, 15.314], [-1.374, 5.902, 15.349], [-3.444, 1.862, 15.481], [-4.476, 4.904, 15.465], [-1.317, 0.756, 17.11], [-4.49, 10.143, 17.321], [-5.584, 2.814, 17.292], [-0.331, 8.023, 17.016], [0.744, 4.917, 17.24], [-6.619, 6.029, 17.044], [-3.443, 7.089, 17.106], [-2.357, 3.881, 17.357], [-7.632, 3.932, 18.97], [-2.386, 9.074, 19.018], [-3.453, 1.766, 19.026], [1.738, 7.051, 18.95], [-5.541, 8.03, 19.018], [-4.518, 4.967, 18.988], [-1.356, 6.023, 18.978], [-0.288, 2.82, 19.028], [-1.359, 0.715, 21.049], [-4.515, 10.188, 20.98], [-5.567, 2.862, 21.0], [-0.305, 8.035, 21.06], [0.714, 4.973, 21.022], [-6.594, 5.95, 21.081], [-3.431, 7.009, 21.054], [-2.398, 3.919, 20.97], [-3.442, 1.878, 22.718], [1.794, 6.966, 22.984], [-7.611, 3.876, 22.995], [-2.451, 9.14, 22.749], [-1.402, 5.909, 22.97], [-0.36, 2.864, 22.76], [-5.537, 8.074, 22.733], [-4.466, 4.911, 22.814]]}}, {"contact_face": "(001)", "contact_strains_percent": [-3.6, -3.6], "area_angstrom2": 87.1, "formula": "Au19Hf52In40P46", "electron_barrier_eV": 0.34, "hole_barrier_eV": 1.0, "interface_energy_J_per_m2": -0.21, "rough_electron_barriers_at_the_semiconductors_upper_and_lower_faces_from_the_field_in_its_middle_eV": [0.24, 0.44], "k_mesh": [4, 4, 1], "largest_force_eV_per_angstrom": 0.089, "relaxation_settled": true, "thickest_mixed_layer_angstrom": 3.1, "contact_atoms": 71, "contact_atoms_over_3.6_angstrom_from_the_semiconductors": 36, "structure_from_the_learned_potential": {"lattice_angstrom": [[4.174, 8.349, 0.0], [-8.349, 4.174, 0.0], [0.968, 4.801, 41.204]], "species": ["Hf", "Hf", "Hf", "Hf", "Hf", "Hf", "Hf", "Hf", "Hf", "P", "Hf", "Hf", "Hf", "Hf", "P", "Hf", "Hf", "P", "Hf", "Hf", "P", "P", "Au", "In", "In", "In", "In", "In", "P", "P", "P", "P", "P", "In", "In", "In", "In", "In", "P", "P", "P", "P", "P", "In", "In", "In", "In", "In", "P", "P", "P", "P", "P", "In", "In", "In", "In", "In", "P", "P", "P", "P", "P", "In", "In", "In", "In", "In", "P", "P", "P", "P", "P", "In", "In", "In", "In", "In", "P", "P", "P", "P", "P", "In", "In", "In", "In", "In", "P", "P", "P", "P", "P", "In", "In", "In", "In", "In", "P", "P", "P", "P", "Hf", "Hf", "Hf", "P", "Hf", "Hf", "Hf", "Hf", "Hf", "P", "Hf", "Hf", "Hf", "Hf", "Hf", "Hf", "Hf", "Hf", "Hf", "Au", "Au", "Au", "Au", "Au", "Au", "Au", "Au", "Au", "Hf", "Hf", "Hf", "Hf", "Hf", "Hf", "Hf", "Hf", "Hf", "Hf", "Hf", "Hf", "Hf", "Hf", "Hf", "Hf", "Hf", "Hf", "Au", "Au", "Au", "Au", "Au", "Au", "Au", "Au", "Au"], "cartesian_positions_angstrom": [[0.172, 9.792, -15.633], [-2.645, 11.258, -15.634], [-4.143, 8.56, -15.592], [-5.45, 5.764, -15.581], [2.89, 8.3, -15.596], [-2.516, 4.339, -15.564], [1.354, 5.589, -15.422], [-1.45, 7.174, -15.149], [0.05, 2.644, -15.104], [-4.681, 3.629, -14.321], [0.904, 7.808, -13.315], [-6.076, 7.724, -13.262], [-0.617, 4.946, -13.231], [-4.561, 10.571, -13.234], [-3.512, 8.218, -13.174], [-1.488, 9.794, -13.152], [-2.565, 2.555, -13.13], [-0.929, 0.566, -13.152], [-6.73, 4.68, -13.013], [-3.64, 5.688, -12.955], [-1.344, 7.211, -12.31], [0.047, 2.676, -12.253], [-4.588, 3.337, -11.301], [2.336, 6.176, -10.566], [-5.631, 6.238, -10.431], [-2.875, 10.49, -10.42], [-2.332, 2.047, -10.17], [-2.63, 6.196, -10.084], [-6.236, 4.189, -8.926], [-6.207, 8.331, -8.959], [-2.166, 8.428, -8.91], [2.081, 8.209, -8.907], [-2.012, 4.135, -8.711], [-0.044, 8.332, -7.451], [-4.184, 4.139, -7.325], [-4.19, 8.379, -7.36], [-0.006, 0.02, -7.415], [0.121, 4.167, -7.368], [-4.18, 2.037, -5.905], [-4.185, 6.27, -5.906], [-4.175, 10.467, -5.906], [0.012, 2.079, -5.904], [0.008, 6.271, -5.922], [2.087, 6.262, -4.428], [-2.087, 2.087, -4.428], [-2.087, 6.262, -4.428], [-2.087, 10.436, -4.428], [-6.262, 6.262, -4.428], [2.087, 8.349, -2.952], [-2.087, 4.174, -2.952], [-2.087, 8.349, -2.952], [-6.262, 4.174, -2.952], [2.087, 4.174, -2.952], [-4.174, 8.349, -1.476], [0.0, 0.0, -1.476], [0.0, 4.174, -1.476], [0.0, 8.349, -1.476], [-4.174, 4.174, -1.476], [-4.174, 10.436, 0.0], [0.0, 2.087, 0.0], [0.0, 6.262, 0.0], [-4.174, 2.087, 0.0], [-4.174, 6.262, 0.0], [-2.087, 6.262, 1.476], [-2.087, 10.436, 1.476], [-6.262, 6.262, 1.476], [2.087, 6.262, 1.476], [-2.087, 2.087, 1.476], [-2.087, 8.349, 2.952], [-6.262, 4.174, 2.952], [2.087, 4.174, 2.952], [2.087, 8.349, 2.952], [-2.087, 4.174, 2.952], [0.0, 4.174, 4.428], [0.0, 8.349, 4.428], [-4.174, 4.174, 4.428], [-4.174, 8.349, 4.428], [0.0, 0.0, 4.428], [-0.006, 6.256, 5.929], [-4.131, 2.082, 5.926], [-4.235, 6.259, 5.924], [-4.172, 10.437, 5.862], [0.026, 2.095, 5.937], [-6.279, 6.282, 7.484], [2.123, 6.211, 7.344], [-2.041, 2.034, 7.418], [-2.14, 6.279, 7.351], [-2.092, 10.519, 7.31], [-2.241, 8.428, 8.748], [2.274, 8.24, 8.865], [-2.15, 4.178, 8.854], [-6.373, 4.164, 8.931], [-6.178, 8.392, 8.983], [-0.016, 8.325, 9.903], [-0.039, 4.404, 10.25], [-4.248, 4.053, 10.313], [-4.087, 8.763, 10.562], [-4.159, 11.962, 10.627], [-0.966, 6.52, 11.533], [-3.481, 1.848, 11.561], [0.308, 2.864, 12.361], [-4.896, 5.539, 12.549], [-3.772, 10.218, 13.17], [0.329, 8.15, 13.179], [-2.81, 6.839, 13.34], [2.068, 6.304, 13.331], [-5.789, 7.845, 13.344], [-7.25, 4.82, 13.384], [-4.655, 3.136, 13.494], [-1.823, 2.138, 13.536], [-0.297, 5.05, 13.56], [-1.719, 9.136, 14.321], [3.04, 8.16, 15.274], [-5.126, 5.647, 15.407], [-2.42, 4.262, 15.58], [0.393, 2.712, 15.474], [-3.828, 8.404, 15.722], [-2.467, 11.263, 15.718], [-1.032, 7.018, 15.794], [0.401, 9.787, 15.8], [1.741, 5.488, 15.751], [-1.782, 9.116, 17.719], [1.151, 7.649, 17.617], [-4.529, 10.5, 17.634], [-3.18, 6.273, 17.641], [-0.342, 4.791, 17.611], [-5.929, 7.582, 17.628], [-4.528, 3.612, 17.605], [-1.62, 2.079, 17.523], [-7.312, 4.94, 17.58], [0.384, 9.786, 19.531], [3.165, 8.391, 19.586], [-2.433, 11.194, 19.608], [-1.024, 6.955, 19.549], [1.752, 5.556, 19.63], [-3.854, 8.368, 19.623], [-2.418, 4.178, 19.577], [0.367, 2.8, 19.658], [-5.23, 5.593, 19.661], [-1.692, 9.07, 21.668], [1.044, 7.69, 21.674], [-4.505, 10.485, 21.74], [-3.083, 6.268, 21.73], [-0.364, 4.91, 21.733], [-5.906, 7.679, 21.801], [-4.503, 3.473, 21.715], [-1.755, 2.1, 21.689], [-7.314, 4.867, 21.762], [-3.727, 8.404, 23.591], [-0.93, 7.006, 23.751], [1.741, 5.664, 23.742], [-5.178, 5.536, 23.72], [-2.497, 4.104, 23.731], [0.285, 2.785, 23.607], [-2.354, 11.191, 23.763], [0.379, 9.757, 23.683], [3.032, 8.384, 23.719]]}, "structure_relaxed_in_r2scan": {"lattice_angstrom": [[4.174, 8.349, 0.0], [-8.349, 4.174, 0.0], [0.955, 4.82, 41.141]], "species": ["Hf", "Hf", "Hf", "Hf", "Hf", "Hf", "Hf", "Hf", "Hf", "P", "Hf", "Hf", "Hf", "Hf", "P", "Hf", "Hf", "P", "Hf", "Hf", "P", "P", "Au", "In", "In", "In", "In", "In", "P", "P", "P", "P", "P", "In", "In", "In", "In", "In", "P", "P", "P", "P", "P", "In", "In", "In", "In", "In", "P", "P", "P", "P", "P", "In", "In", "In", "In", "In", "P", "P", "P", "P", "P", "In", "In", "In", "In", "In", "P", "P", "P", "P", "P", "In", "In", "In", "In", "In", "P", "P", "P", "P", "P", "In", "In", "In", "In", "In", "P", "P", "P", "P", "P", "In", "In", "In", "In", "In", "P", "P", "P", "P", "Hf", "Hf", "Hf", "P", "Hf", "Hf", "Hf", "Hf", "Hf", "P", "Hf", "Hf", "Hf", "Hf", "Hf", "Hf", "Hf", "Hf", "Hf", "Au", "Au", "Au", "Au", "Au", "Au", "Au", "Au", "Au", "Hf", "Hf", "Hf", "Hf", "Hf", "Hf", "Hf", "Hf", "Hf", "Hf", "Hf", "Hf", "Hf", "Hf", "Hf", "Hf", "Hf", "Hf", "Au", "Au", "Au", "Au", "Au", "Au", "Au", "Au", "Au"], "cartesian_positions_angstrom": [[0.168, 9.784, -15.61], [-2.673, 11.261, -15.646], [-4.122, 8.546, -15.555], [-5.44, 5.789, -15.582], [2.867, 8.295, -15.549], [-2.484, 4.324, -15.526], [1.351, 5.547, -15.425], [-1.433, 7.146, -15.09], [0.074, 2.628, -15.019], [-4.694, 3.651, -14.361], [0.934, 7.755, -13.266], [-6.035, 7.744, -13.208], [-0.543, 4.961, -13.141], [-4.582, 10.561, -13.262], [-3.462, 8.2, -13.15], [-1.49, 9.836, -13.131], [-2.566, 2.569, -13.074], [-0.931, 0.573, -13.126], [-6.718, 4.657, -12.961], [-3.631, 5.653, -12.884], [-1.364, 7.23, -12.298], [0.065, 2.67, -12.198], [-4.57, 3.309, -11.27], [2.316, 6.165, -10.599], [-5.625, 6.233, -10.42], [-2.944, 10.51, -10.458], [-2.271, 2.048, -10.183], [-2.621, 6.227, -10.064], [-6.278, 4.182, -8.939], [-6.228, 8.322, -8.969], [-2.169, 8.478, -8.921], [2.074, 8.209, -8.921], [-2.029, 4.146, -8.708], [-0.044, 8.35, -7.462], [-4.215, 4.131, -7.345], [-4.2, 8.382, -7.379], [-0.022, 0.031, -7.405], [0.106, 4.173, -7.364], [-4.179, 2.043, -5.901], [-4.188, 6.265, -5.914], [-4.176, 10.466, -5.903], [0.006, 2.09, -5.894], [0.007, 6.285, -5.922], [2.087, 6.262, -4.428], [-2.087, 2.087, -4.428], [-2.087, 6.262, -4.428], [-2.087, 10.436, -4.428], [-6.262, 6.262, -4.428], [2.087, 8.349, -2.952], [-2.087, 4.174, -2.952], [-2.087, 8.349, -2.952], [-6.262, 4.174, -2.952], [2.087, 4.174, -2.952], [-4.174, 8.349, -1.476], [0.0, 0.0, -1.476], [0.0, 4.174, -1.476], [0.0, 8.349, -1.476], [-4.174, 4.174, -1.476], [-4.174, 10.436, 0.0], [0.0, 2.087, 0.0], [0.0, 6.262, 0.0], [-4.174, 2.087, 0.0], [-4.174, 6.262, 0.0], [-2.087, 6.262, 1.476], [-2.087, 10.436, 1.476], [-6.262, 6.262, 1.476], [2.087, 6.262, 1.476], [-2.087, 2.087, 1.476], [-2.087, 8.349, 2.952], [-6.262, 4.174, 2.952], [2.087, 4.174, 2.952], [2.087, 8.349, 2.952], [-2.087, 4.174, 2.952], [0.0, 4.174, 4.428], [0.0, 8.349, 4.428], [-4.174, 4.174, 4.428], [-4.174, 8.349, 4.428], [0.0, 0.0, 4.428], [0.001, 6.258, 5.928], [-4.129, 2.082, 5.918], [-4.228, 6.261, 5.916], [-4.169, 10.439, 5.863], [0.028, 2.095, 5.928], [-6.275, 6.285, 7.48], [2.129, 6.21, 7.367], [-2.038, 2.03, 7.422], [-2.132, 6.278, 7.355], [-2.083, 10.52, 7.317], [-2.222, 8.432, 8.751], [2.293, 8.245, 8.883], [-2.142, 4.178, 8.851], [-6.345, 4.166, 8.923], [-6.178, 8.38, 8.988], [-0.0, 8.328, 9.921], [-0.043, 4.427, 10.255], [-4.233, 4.054, 10.336], [-4.069, 8.708, 10.573], [-4.098, 11.892, 10.609], [-0.98, 6.524, 11.503], [-3.514, 1.875, 11.556], [0.297, 2.874, 12.358], [-4.902, 5.524, 12.529], [-3.734, 10.218, 13.136], [0.299, 8.165, 13.175], [-2.81, 6.807, 13.347], [2.092, 6.374, 13.289], [-5.764, 7.871, 13.28], [-7.247, 4.804, 13.346], [-4.629, 3.152, 13.544], [-1.842, 2.163, 13.558], [-0.304, 5.068, 13.558], [-1.728, 9.094, 14.358], [3.052, 8.195, 15.323], [-5.138, 5.644, 15.389], [-2.435, 4.26, 15.653], [0.443, 2.744, 15.45], [-3.848, 8.384, 15.733], [-2.484, 11.249, 15.718], [-1.048, 6.991, 15.836], [0.352, 9.771, 15.843], [1.759, 5.507, 15.675], [-1.847, 9.111, 17.785], [1.162, 7.613, 17.614], [-4.554, 10.492, 17.587], [-3.238, 6.293, 17.664], [-0.284, 4.755, 17.572], [-5.938, 7.605, 17.617], [-4.582, 3.669, 17.59], [-1.555, 2.023, 17.363], [-7.301, 4.943, 17.591], [0.377, 9.787, 19.453], [3.146, 8.388, 19.562], [-2.458, 11.195, 19.574], [-1.03, 6.946, 19.505], [1.745, 5.556, 19.628], [-3.878, 8.371, 19.636], [-2.422, 4.182, 19.515], [0.346, 2.803, 19.629], [-5.249, 5.609, 19.639], [-1.695, 9.073, 21.636], [1.018, 7.692, 21.674], [-4.517, 10.498, 21.755], [-3.087, 6.255, 21.722], [-0.385, 4.917, 21.726], [-5.93, 7.679, 21.84], [-4.517, 3.484, 21.681], [-1.783, 2.115, 21.647], [-7.326, 4.872, 21.771], [-3.71, 8.392, 23.496], [-0.928, 7.031, 23.765], [1.71, 5.712, 23.731], [-5.16, 5.516, 23.703], [-2.563, 4.064, 23.763], [0.209, 2.783, 23.568], [-2.325, 11.197, 23.772], [0.358, 9.76, 23.631], [2.987, 8.398, 23.676]]}}], "notes_on_the_results": {"notes": ["in cells 1 and 2 the two interfaces together are rich in the semiconductor's anions, as the search could choose among a face's endings and add atoms; a real contact with fewer to draw on could have another barrier", "in 1 of its 2 cells the two crystals have mixed, so the interface isn't abrupt: the barrier there is that of the mixed layer found, and not of the contact's own crystal and face, and the interface energy includes the heat of that reaction, as far as this thin cell and short search let it go", "the search could add or remove atoms at the chemical potentials given, as if from a reservoir, and the interface energy includes what that gained; had the two crystals been their only source, with pure elements left over, the same cells would give 0.41 J/m², or less if those elements reacted in turn"]}, "run_times": ["structure search with the learned potential PET-MAD, 3 runs (152 to 173 atoms): 460 to 1,282 s each on 16 vCPUs (AMD EPYC, Intel Xeon).", "r²SCAN relaxation in our DFT code, 2 runs (152 to 157 atoms): 325 to 590 s each on 16 vCPUs (AMD EPYC).", "r²SCAN single point in our DFT code (152 atoms): 734 s on 60 vCPUs (AMD EPYC).", "r²SCAN single point in our DFT code (157 atoms): 215 s on 60 vCPUs (Intel Xeon)."]}